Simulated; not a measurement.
{"material": "amorphous Al₃₅Ti₇Te₅₈ oxide", "nominal_atomic_percent": {"Al": 12.39, "O": 64.6, "Te": 20.53, "Ti": 2.48}, "how_its_cells_were_made": "The learned potential PET-MAD-S 1.6 cooled 6 melts of about 98 atoms (starting temperature 2900 to 3400 K) at 64 to 75 K/ps, with its pressure corrected to DFT's, to 45% of their starting temperature, and then to 300 K in a few ps. VASP, in r²SCAN+rVV10 without spin, then relaxed each glass's atoms and volume at 0 K. Springs kept the hot anions from pairing. So fast a quench leaves more disorder than a real glass has, and the composition may really crystallise or unmix.", "cell": "Number 4 of 6. One cell's values scatter about the glass's.", "atoms_in_the_cell": {"Al": 12, "O": 62, "Te": 20, "Ti": 2}, "structure": {"method": "A learned potential's quench, last relaxed in r²SCAN+rVV10 by our DFT code.", "cubic_cell_side_angstrom": 11.061, "positions_angstrom": {"Al": [[7.96, 7.43, 0.71], [1.05, 1.72, 1.28], [2.27, 3.15, 8.96], [8.06, 9.08, 4.9], [5.04, 3.6, 10.24], [6.11, 7.98, 7.31], [7.35, 0.79, 3.11], [0.94, 8.53, 7.86], [9.56, 9.21, 2.11], [1.79, 0.45, 7.6], [0.28, 9.62, 10.25], [10.72, 9.77, 5.32]], "O": [[9.33, 6.52, 7.92], [3.71, 6.67, 1.67], [6.39, 0.1, 1.7], [0.53, 0.19, 6.03], [3.4, 3.04, 10.32], [2.48, 4.68, 3.42], [9.52, 4.17, 9.43], [9.09, 7.37, 2.1], [1.78, 0.12, 1.11], [8.52, 9.06, 0.49], [1.3, 5.93, 5.53], [2.93, 0.63, 6.11], [3.52, 0.45, 8.42], [5.83, 9.77, 8.01], [8.75, 2.0, 10.95], [2.43, 2.51, 2.0], [9.07, 10.45, 5.95], [9.59, 6.07, 4.94], [8.82, 10.96, 2.0], [6.33, 6.17, 6.8], [8.59, 6.23, 10.7], [8.44, 4.11, 6.5], [10.07, 10.91, 10.33], [9.61, 9.14, 3.95], [7.77, 8.36, 6.5], [10.52, 3.4, 4.88], [6.91, 10.29, 4.21], [0.61, 6.71, 2.9], [10.89, 1.8, 2.53], [5.82, 1.44, 3.97], [5.44, 3.8, 5.81], [7.24, 7.55, 8.86], [0.42, 2.44, 10.88], [1.68, 6.95, 8.4], [4.97, 6.13, 4.45], [5.21, 8.56, 5.62], [5.56, 5.24, 10.74], [5.31, 0.22, 10.34], [2.39, 8.52, 6.7], [3.39, 3.63, 7.62], [5.86, 2.73, 0.52], [3.17, 5.89, 10.22], [3.8, 10.68, 3.87], [7.94, 2.41, 2.4], [1.23, 1.94, 8.28], [1.44, 4.81, 0.9], [4.54, 7.54, 8.2], [6.33, 7.25, 1.26], [1.92, 8.88, 10.75], [4.06, 9.75, 1.13], [1.15, 4.48, 9.13], [10.72, 8.27, 9.26], [8.69, 1.43, 4.38], [6.11, 4.45, 2.77], [1.12, 10.16, 8.58], [7.25, 7.65, 4.05], [1.16, 9.71, 4.22], [9.57, 4.51, 2.56], [0.0, 9.28, 1.17], [7.07, 1.19, 6.69], [10.63, 8.54, 6.68], [5.88, 3.27, 8.71]], "Te": [[3.09, 4.21, 1.61], [7.14, 3.87, 1.39], [8.0, 5.6, 9.03], [10.1, 2.36, 9.62], [5.4, 7.88, 3.83], [3.15, 6.84, 7.16], [4.92, 2.62, 7.24], [8.84, 1.26, 6.28], [6.61, 5.19, 5.25], [9.03, 8.5, 8.06], [4.67, 0.5, 1.09], [10.2, 4.75, 6.21], [1.93, 0.38, 4.53], [8.33, 11.04, 0.09], [4.38, 10.03, 9.16], [2.0, 9.34, 1.5], [1.3, 5.93, 10.28], [5.28, 0.05, 5.1], [4.74, 6.95, 0.12], [2.15, 6.46, 3.98]], "Ti": [[9.94, 6.16, 3.14], [9.7, 2.77, 3.3]]}}, "density": {"method": "The volume that VASP's r²SCAN+rVV10 gave after the learned potential's quench.", "known_error": "It was 4% from the measured density (root mean square) in 45 oxide glasses and dense films.", "g_per_cm3": 4.86}, "thermal_conductivity": {"method": "Calculated by the harmonic theory of Allen and Feldman, in r²SCAN+rVV10 without spin, by our plane-wave PAW DFT code. That relaxed the cell's atoms again at its volume, to 0.003 eV/Å, and found its force constants by perturbation theory, at 500 eV and Γ. They were interpolated to 4×4×4 wavevectors, with the long-ranged forces of the Born charges. A mode's diffusivity sums its couplings to the others by the heat flux, and we gave that sum's delta function a Gaussian's standard deviation of 1.2 meV, which is four spacings of the lower half of the modes. The modes have Bose–Einstein statistics, and the structure is frozen at every temperature. Anharmonicity, the long free paths of sound waves, any electrons' heat and a film's interfaces are left out.", "known_error": "It usually reads low, and it failed its check on films. For about 55 bulk oxide glasses at room temperature, it gave a median 0.8 of the measured value, and 0.65 to 1.1 for eight in ten. About a quarter of those were measured as diffusivities, which we multiplied by our own heat capacities. For 19 oxide and nitride films the median was 0.8 too, but that range was 0.5 to 1.6, and it predicted the changes between one laboratory's films no better than assuming none. In–Zn and In–Ga–Zn oxides read 0.45 to 0.75, and no oxide of Hf or Zr could be checked. Other temperatures are nearly unchecked, and the cold values can be much lower still, as Si₃N₄'s was at 100 K.", "at_300_k_w_per_m_k": 0.586, "along_x_y_and_z_at_300_k_w_per_m_k": [0.641, 0.544, 0.572], "by_temperature_w_per_m_k": {"100 K": 0.313, "150 K": 0.415, "200 K": 0.49, "250 K": 0.545, "300 K": 0.586, "400 K": 0.639, "500 K": 0.669, "600 K": 0.688}}, "dielectric_response": {"method": "Perturbation theory in r²SCAN+rVV10 by our DFT code, on a shifted 2×2×2 mesh, with the ions' part from the harmonic modes at Γ. One soft mode can dominate that part in a cell.", "known_error": "These weren't themselves checked against measurements. In 356 oxide cells both constants were a median 2% above those of a method in VASP, whose static constant erred by about 25% against measured oxides. That one was 1.6 to 1.8 times too high for five of nine films with much La or Zr, and only 0.4 to 0.6 of the four highest measured constants, those of Nb₂O₅, SrTa₂O₆, LaLuO₃ and a bismuth borate.", "electronic_dielectric_constant": 3.98, "static_dielectric_constant": 13.1, "mean_born_charges_e": {"Al": 3.1, "O": -2.03, "Te": 4.01, "Ti": 4.29}}, "run_times": ["r²SCAN+rVV10 relaxation, perturbation theory with a field and Allen–Feldman sums in our DFT code (96 atoms): 423 s on 16 vCPUs (AMD EPYC)."]}